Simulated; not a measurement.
{"formula": "K2AgSbCl6", "space_group": "P-1", "property": "refractive index and optical absorption", "method": {"name": "r²SCAN+rVV10 by independent particles, moved to HSE06's gap, without excitons, local fields, phonons or spin–orbit coupling", "program": "dft", "known_error": "In our tests on 54 crystals with direct gaps over 1.2 eV, it missed the refractive index measured below the gap by 3% on average, while Abbe numbers were about a quarter too high, and absorption near the edge was often only half the measured."}, "notes": ["The onsets share the error of HSE06's gap. In our tests on 80 compounds of Cu or Ag, HSE06 missed the measured gap by 0.35 eV on average, and was usually too narrow.", "Coordinates of k are in the reciprocal axes of the conventional cell.", "The remaining notes are on the crystal's structure and ground state.", "r²SCAN+rVV10 puts Cu's and Ag's filled d levels too high, so such a compound's gap is typically 1 to 2 eV too narrow, and can close."], "caution": "Some of these results are doubtful; see the notes after them.", "values": {"refractive_index_at_long_wavelengths": 2.0, "electronic_permittivity": 4.02, "refractive_index_at_589_nm": 2.12, "refractive_index_at_589_nm_by_polarisation": {"at 42° from b": 2.1, "at 41° from a": 2.11, "nearly perpendicular to the ab plane": 2.15}, "birefringence_at_long_wavelengths": 0.039, "birefringence_at_589_nm": 0.056, "abbe_number": 11, "onset_of_direct_absorption_at_1_per_μm_eV": 3.5, "onset_above_band_gap_eV": 0.86, "onset_of_direct_absorption_at_10_per_μm_eV": 3.53, "direct_absorption_at_589_nm_per_μm": 0, "efficiency_of_an_ideal_solar_cell_0.5_μm_thick_by_direct_absorption_percent": 0.9}, "structure": {"cell": {"a": 7.255, "b": 7.258, "c": 7.341, "alpha": 118.81, "beta": 119.73, "gamma": 90.51}, "sites": [["K", "2i", 0.2646, 0.7358, 0.4962], ["Ag", "1a", 0, 0, 0], ["Sb", "1e", 0.5, 0.5, 0], ["Cl", "2i", 0.1829, 0.6795, 0.996], ["Cl", "2i", 0.2854, 0.1538, 0.9359], ["Cl", "2i", 0.2889, 0.2931, 0.5038]], "relaxed_in": "r²SCAN+rVV10", "starting_structure": "a calculated one from the Alexandria database"}, "ground_state": {"method": "r²SCAN+rVV10", "program": "dft", "energy_above_hull_meV_per_atom": 27, "magnetic_order": "none"}, "notes_on_the_results": {"notes": ["Every transition is moved up by 0.64 eV, which makes the least direct gap 3.50 eV, as in HSE06. The band gap in HSE06 is 2.65 eV, and without phonons nothing is absorbed between the two.", "The transition across r²SCAN+rVV10's least direct gap, at a point near k = (0.55, −0.31, 0.03), is allowed: its Kane energy 2|p|²/m is 1.47 eV, as a mean over polarisations.", "Up to 11 eV, the mean ε₂, smoothed by 0.1 eV, has 5 peaks, of which the lowest in energy and the most prominent are 4.5 at 3.7 eV, 5.4 at 4.5 eV, 2.5 at 8.0 eV and 4.1 at 10.2 eV.", "Sunlight (AM1.5G) offers 4.5 mA/cm² above the band gap of 2.65 eV, of which a film 500 nm thick on a mirror, with no reflection at its front, absorbs 0.4 by direct transitions. With only the radiative loss of a perfect absorber with that gap, a film's efficiency would be 0.9%. With so indirect a gap a real film also absorbs with a phonon's help, as silicon does, and could be far more efficient.", "Spin–orbit coupling, which is left out, narrows the least direct gap by 0.22 eV, and may move the onsets by as much.", "The remaining notes are on the crystal's structure and ground state.", "Another structure of this formula, one from OQMD in space group P2_1/c, lies 16 meV per atom below the crystal."]}, "run_times": {"this_property": ["HSE06 single point with band energies (10 atoms, 36 k-points, bands at 9 k-points): 29 s on 16 vCPUs (Intel Xeon).", "r²SCAN+rVV10 single point with independent-particle optics (10 atoms, 4×4×4 k-mesh, 97 bands, k·p interpolation between the k-points): 1.8 min on 4 vCPUs (Intel Xeon).", "r²SCAN+rVV10 single point with independent-particle optics (10 atoms, 4×4×4 k-mesh, 1 k-point for the optics, 22 empty bands): 60 s on 4 vCPUs (Intel Xeon).", "Together these used 19 vCPU-minutes."]}}